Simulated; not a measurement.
{"molecule": "Te(SiMe3)2", "what": "The cross section and rate for the ionisation of bis(trimethylsilyl)tellurium by electrons, with its polarisability, in the gas", "formula": "C6H18Si2Te", "ligands": {"SiMe3": "trimethylsilyl"}, "about": "Each species is calculated as one molecule in vacuum, in its lowest form found. Molecules are chosen to fill series, and some have never been made.", "series": ["The ions of M(SiMe3)2, in the gas", "The ions of Te(SiMe3)X, in the gas", "The ions of TeX2, in the gas", "The ions of TeH₂₋ₙ(SiMe3)ₙ, in the gas", "The ions of Te(SiMe3)₂₋ₙFₙ, in the gas", "The ions of Te(SiMe3)₂₋ₙClₙ, in the gas"], "method": {"structure": "The lowest form found of the neutral, a singlet, from starts that the learned potential OrbMol-v2 proposed. It was relaxed in ωB97X-D3(BJ), in PySCF.", "cross_section": "The binary-encounter-Bethe (BEB) model of Kim and Rudd (Phys. Rev. A 50, 3954), a formula with no fitted constant, on the binding and kinetic energies of Hartree–Fock orbitals from PySCF 2.15.1. Those are in def2-TZVP. The level with the largest share (94%) of the orbital that ωB97X-D3(BJ)'s ion lacks is moved to ωB97M-V's vertical ionisation energy, as is any that lies above that, and the others keep Hartree–Fock's energies, which are often too deep. The rates depend strongly on those levels, so they're rougher than the peak. It's the total over all the ions that a collision gives, but leaves out excitation followed by autoionisation. Orbitals of like energies are listed together. Atoms beyond Ne have that basis uncontracted, and SBKJC core potentials, after Huo and Kim (Chem. Phys. Lett. 319, 576). Ionisation from those cores is left out.", "on_G₀W₀'s_levels": "The same sum, on ωB97X-D3(BJ)'s orbitals in that basis, with their binding energies from PySCF's G₀W₀ (density-fitted, by analytic continuation), and with no level moved. Each estimates a band of the photoelectron spectrum, without spin–orbit coupling, though beyond about 20 eV a real band often breaks up into satellites. Levels that DFT puts deeper than 40 eV only keep DFT's energies, and are marked so. A level's make-up is Löwdin's, in the free atoms' orbitals.", "dipole_and_polarisability": "ωB97M-V without its VV10 term, in PySCF, with all electrons in x2c-TZVPPall and diffuse functions. The polarisability is the electronic part alone, from the dipole in small static fields."}, "checks_against_measurements": ["On 13 measured peak cross sections of main-group molecules (etchants, CO2 and halides of Si, Ga, Ge and Sn), BEB on Hartree–Fock's levels is off by a mean of 1.54 Å² (20.6%), and it misses the limits that were set beforehand (20% in values, 50% in their differences, and 85% of those with the right sign). Its mean signed error is -9.8%, and its largest is 3.71 Å². Its differences between related molecules are 38% off, and 10 of the 11 that are clearly not zero have the right sign. On those 13, BEB on G₀W₀'s levels is off by 22.7%, and misses the limits too. On 7 more (alcohols, oxides of nitrogen and C2H2), which are too few to judge, the two are off by 12.5% and 20.6%, or 16.1% and 19.5% with a rough value for SiMe4.", "The rates, and the cross sections away from the peak, aren't checked.", "On 240 measured photoelectron bands up to 20 eV, of 50 small closed-shell molecules with no metal (matched in order), G₀W₀ is off by a mean of 0.24 eV (1.6%) and at most 1.0 eV, which passes the limit of 3% that was set beforehand. On 58 measured first bands of closed shells, many with heavy atoms, G₀W₀ is off by a mean of 0.15 eV (1.3%) and at most 0.5 eV, which passes the limit of 3% that was set beforehand. Radicals' aren't checked.", "On 16 measured polarisabilities (of hydrides, halides, three metallocenes and OsO4), ωB97M-V is off by a mean of 0.31 Å³ (3.6%), which passes the limit of 6% that was set beforehand, as do its trends. It had no case like this one, so this counts as unchecked."], "vertical_ionisation_energy_eV": {"ωB97M-V": 7.65, "PBE0-D3(BJ)": 7.57, "r²SCAN-D4": 7.55, "B2GP-PLYP-D3(BJ)": 7.66, "CCSD(T)": 7.77}, "Hartree–Fock_orbitals_[binding_eV,kinetic_eV,electrons]": [[8.0, 12.8, 2, "moved to the ionisation energy"], [9.5, 15.3, 2], [10.2, 19.0, 2], [12.0, 27.8, 6], [12.1, 27.2, 2], [14.6, 26.5, 8], [14.9, 25.5, 4], [15.3, 23.9, 8], [15.7, 22.5, 4], [16.5, 20.0, 2], [17.2, 18.7, 2], [21.7, 10.6, 2], [25.2, 33.0, 8], [26.5, 27.6, 4], [304.9, 435.9, 12]], "BEB_cross_section_Å²": {"8 eV": 0.142, "10 eV": 1.09, "12 eV": 2.58, "15 eV": 5.61, "20 eV": 12.5, "30 eV": 21.8, "50 eV": 28.5, "70 eV": 29.2, "100 eV": 27.7, "200 eV": 21.0, "500 eV": 11.9, "1000 eV": 7.14}, "its_peak": {"eV": 66, "Å²": 29.3}, "BEB_rate_coefficient_for_Maxwellian_electrons_m³_per_s": {"kT = 2 eV": {"value": 1.5e-15, "with_the_methods'_highest_and_lowest_ionisation_energies": [1.4e-15, 1.5e-15]}, "kT = 3 eV": {"value": 9e-15, "with_the_methods'_highest_and_lowest_ionisation_energies": [8.8e-15, 9.3e-15]}, "kT = 5 eV": {"value": 4.9e-14, "with_the_methods'_highest_and_lowest_ionisation_energies": [4.8e-14, 5e-14]}, "kT = 10 eV": {"value": 2.3e-13, "with_the_methods'_highest_and_lowest_ionisation_energies": [2.2e-13, 2.3e-13]}}, "on_G₀W₀'s_levels": {"G₀W₀_levels_[binding_eV,kinetic_eV,electrons,make-up]": [[7.7, 13.7, 2, "90% Te 5p"], [9.1, 16.4, 2, "64% Te 5p"], [9.6, 20.3, 2, "44% Te 5p, 23% Si 3p"], [11.1, 28.2, 6, "66% C 2p"], [11.2, 27.4, 2, "65% C 2p"], [13.6, 27.2, 8, "59% C 2p, 38% H 1s"], [13.9, 25.9, 4, "59% C 2p, 37% H 1s"], [14.3, 24.1, 8, "58% C 2p, 33% H 1s"], [14.7, 22.5, 4, "56% C 2p, 32% H 1s"], [15.1, 20.0, 2, "54% C 2p"], [15.7, 18.9, 2, "48% C 2p, 27% Si 3s"], [18.7, 11.7, 2, "62% Te 5s, 20% Si 3p"], [22.1, 33.9, 8, "52% C 2s, 37% H 1s"], [23.0, 27.2, 4, "46% C 2s, 32% H 1s"], [279.0, 435.5, 12, "99% C 1s", "DFT's"]], "BEB_cross_section_Å²": {"8 eV": 0.117, "10 eV": 1.2, "12 eV": 3.14, "15 eV": 7.03, "20 eV": 15.1, "30 eV": 25.4, "50 eV": 32.3, "70 eV": 32.8, "100 eV": 30.8, "200 eV": 23.2, "500 eV": 13.1, "1000 eV": 7.79}, "its_peak": {"eV": 63, "Å²": 32.9}, "BEB_rate_coefficient_for_Maxwellian_electrons_m³_per_s": {"kT = 2 eV": 1.7e-15, "kT = 3 eV": 1.1e-14, "kT = 5 eV": 5.8e-14, "kT = 10 eV": 2.6e-13}, "agreement": "Its first level, at 7.70 eV, is within 1% of ωB97M-V's vertical ionisation energy without its spin–orbit shift. Its peak is 12% above that on Hartree–Fock's levels, and its rate at kT = 3 eV is 18% above theirs."}, "in_ωB97M-V": {"dipole_moment_D": 1.89, "mean_polarisability_Å³": 25.6}, "atoms_in_ωB97X-D3(BJ)_Å": "Te 0.000 0.000 0.000; C -1.866 -3.063 0.151; Si -1.098 -1.921 -1.115; C -2.396 -1.353 -2.338; C 0.274 -2.814 -2.017; H -1.102 -3.421 0.857; H -2.317 -3.939 -0.346; H -2.650 -2.555 0.731; H -1.966 -0.651 -3.068; H -2.795 -2.223 -2.887; H -3.241 -0.855 -1.839; H -0.116 -3.719 -2.512; H 1.068 -3.123 -1.319; H 0.728 -2.168 -2.784; C -2.600 2.243 -1.043; Si -2.020 1.348 0.492; C -3.401 0.287 1.176; C -1.479 2.592 1.779; H -3.475 2.875 -0.812; H -2.885 1.540 -1.839; H -1.800 2.890 -1.435; H -4.248 0.928 1.476; H -3.063 -0.275 2.061; H -3.773 -0.433 0.433; H -1.153 2.087 2.702; H -0.639 3.201 1.409; H -2.309 3.272 2.031", "run_times": ["ωB97X-D3(BJ) relaxations of a neutral species, with its vibrations, and its single points in four functionals and with spin–orbit coupling, and its ions at that structure, its Hartree–Fock orbitals and its dipole in small fields, in PySCF (27 atoms): 1,362 s on 16 vCPUs (AMD EPYC).", "ωB97X-D3(BJ) single points of a neutral and its cation, with the neutral's Hartree–Fock orbitals and G0W0 levels, in PySCF (27 atoms): 300 s on 16 vCPUs (Intel Xeon)."]}